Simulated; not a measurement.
{"formula": "CaAg(SeO4)2", "space_group": "C2/m", "property": "lattice thermal conductivity", "of": {"temperature_K": 300}, "method": {"name": "harmonic phonons by finite displacements in r²SCAN", "program": "Our DFT code for the forces and phonopy 4.13 for the interpolation, with our own scripts for the force constants and sums", "known_error": "In our tests of r²SCAN, 11 of 136 crystals with a measured structure had an imaginary mode, and in 7 crystals whose lowest mode was at 20i to 73i cm⁻¹, VASP's lay within 9 cm⁻¹ of it."}, "notes": ["Its magnetic state has less symmetry than its space group, as has any distortion that comes with it, which can split modes, and where it makes two kinds of one named point, the softer is listed.", "Wavevectors q are in the reciprocal axes of the conventional cell.", "The remaining notes are on the crystal's structure and ground state.", "r²SCAN can choose the wrong magnetic order, or give one to a crystal that really has none."], "caution": "Some of these results are doubtful; see the notes after them.", "structure": {"cell": {"a": 8.411, "b": 5.752, "c": 7.362, "beta": 94.75}, "sites": [["Ag", "2a", 0, 0, 0], ["Ca", "2c", 0, 0, 0.5], ["Se", "4i", 0.3591, 0, 0.2421], ["O", "4i", 0.25, 0, 0.0441], ["O", "4i", 0.2587, 0, 0.4216], ["O", "8j", 0.0273, 0.2648, 0.7505]], "relaxed_in": "r²SCAN", "starting_structure": "a calculated one, made by putting other elements into a structure from the Materials Project or the Crystallography Open Database and relaxing it with the learned potential PET-OMat"}, "values": {"conductivity_W_per_m_K": null}, "ground_state": {"method": "r²SCAN", "program": "our DFT code", "energy_above_hull_meV_per_atom": 34, "magnetic_order": "antiferromagnetic"}, "notes_on_the_results": {"notes": ["No conductivity was calculated, since the Boltzmann equation needs every phonon to be real.", "There are imaginary modes at 3 of the 8 wavevectors that were calculated. The lowest calculated mode is 62i cm⁻¹ at q = (0, 0, 1/2). It has 66% of its kinetic energy on O and 32% on Se, and moves the atoms mostly along b. O moves furthest. So the crystal would distort at 0 K, unless zero-point motion prevents it. Heat can make such a structure stable, which harmonic phonons can't show.", "The remaining notes are on the crystal's structure and ground state.", "Without a U, the gap in r²SCAN of a compound with moments on an open d shell can be several times too narrow."]}, "run_times": {"this_property": ["Our DFT code, r²SCAN single point, 178 runs (spin-polarised): from 31 s (24 atoms, 192 k-points) to 1.9 min (48 atoms, 96 k-points) on 16 vCPUs (AMD EPYC), summing to 3.7 h.", "Our DFT code, PBEsol+U single point, 4 runs (24 atoms, spin-polarised): from 6 s (36 k-points) to 23 s (128 k-points) on 16 vCPUs (AMD EPYC), summing to 59 s.", "Our DFT code, PBEsol+U single point, 2 runs (24 atoms, 16 k-points, spin-polarised, light settings): 12 to 13 s each on 4 vCPUs (AMD EPYC).", "Our DFT code, PBEsol+U search for the lowest filling of the orbitals, 2 runs (24 atoms, 12 k-points, spin-polarised, light settings): 12 to 17 s each on 4 vCPUs (AMD EPYC).", "Our DFT code, PBEsol+U relaxation, 2 runs (24 atoms, spin-polarised): 17 s (72 k-points, 2 steps) and 44 s (54 k-points, 13 steps) on 16 vCPUs (AMD EPYC).", "Our DFT code, PBEsol+U single point with band energies, 2 runs (24 atoms, 112 k-points, spin-polarised): 29 s (bands at 44 k-points) and 40 s (bands at 215 k-points) on 16 vCPUs (AMD EPYC).", "Our DFT code, PBEsol+U DFPT permittivity and Born charges with their ground state (24 atoms, 72 k-points, further k-points of its own for the field's response, spin-polarised): 94 s on 16 vCPUs (AMD EPYC).", "phonopy, phonon spectrum and thermal properties from given force constants (12 atoms): 6 s on 4 vCPUs (AMD EPYC).", "phonopy, phonon density of states from given force constants (12 atoms): 3 s on 4 vCPUs (AMD EPYC).", "Together these used 60 vCPU-hours."]}}